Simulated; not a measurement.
{"formula": "Y3NiRh", "space_group": "P2_1/m", "property": "electric field gradients and quadrupole couplings", "method": {"name": "r²SCAN", "program": "our DFT code", "known_error": "In our tests on 74 crystals, 83 quadrupole couplings of various elements lay typically 10% from the measured ones, and within 25% four times in five, though small ones can be far off."}, "notes": ["The gradients are for atoms at rest. Vzz is the tensor's principal value of largest size. A coupling is the size of eQVzz/h, for the isotope's tabulated quadrupole moment Q (Stone, IAEA, INDC(NDS)-0833, 2021). A site's number counts its element's sites in the structure's order.", "The gradient at Ni is less sure than the known error says. In our repeats of gradients over 0.3 × 10²¹ V/m² that passed our other checks, our DFT code's and VASP's sizes differed by over a quarter at 17 of 48 sites of Ni and 12 of 44 of Ir, against 4% of all others."], "caution": "Some of these results are doubtful; see the notes after them.", "values": {"sites": {"Y1": {"Vzz_1e21_V_per_m2": 7.33, "asymmetry": 0.36}, "Y2": {"Vzz_1e21_V_per_m2": 5.49, "asymmetry": 0.41}, "Y3": {"Vzz_1e21_V_per_m2": 5.06, "asymmetry": 0.32}, "Ni": {"Vzz_1e21_V_per_m2": -2.34, "asymmetry": 0.96, "Vzz_axis": "along b", "isotope": "61Ni", "quadrupole_coupling_size_MHz": 9.17, "highest_NQR_line_MHz": 5.24}, "Rh": {"Vzz_1e21_V_per_m2": -7.57, "asymmetry": 0.73}}}, "structure": {"cell": {"a": 7.392, "b": 3.965, "c": 8.311, "beta": 108.99}, "sites": [["Y", "2e", 0.0996, 0.25, 0.2416], ["Y", "2e", 0.3041, 0.25, 0.9296], ["Y", "2e", 0.6394, 0.25, 0.396], ["Ni", "2e", 0.0536, 0.25, 0.5794], ["Rh", "2e", 0.6335, 0.25, 0.8064]], "relaxed_in": "r²SCAN", "starting_structure": "a calculated one from the Alexandria database"}, "ground_state": {"method": "r²SCAN", "program": "our DFT code", "energy_above_hull_meV_per_atom": 37, "magnetic_order": "none"}, "notes_on_the_results": {"notes": ["By Löwdin's projections, Ni's d orbitals hold 8.90 electrons, and dxy + dx²−y² − (dxz + dyz)/2 − dz² is +0.03, with z along the axis of Vzz. These counts move charge from anions to cations, so they compare only between sites with like neighbours, and to about 0.03 electron. A positive imbalance makes Vzz more positive, but uneven p orbitals, which aren't counted, often outweigh it.", "At Y1, Y2, Y3 and Rh, a coarser mesh of k-points may change the gradient by up to a quarter, or by 0.04 × 10²¹ V/m² where it is small.", "Where the asymmetry is near 1, Vzz's sign and axis say little."]}, "run_times": {"this_property": ["Our DFT code, r²SCAN single point with electric field gradients, 2 runs (10 atoms): 28 s (792 k-points) and 43 s (1,760 k-points) on 16 vCPUs (AMD EPYC).", "Our DFT code, r²SCAN single point (10 atoms, 384 k-points): 19 s on 16 vCPUs (AMD EPYC).", "Together these used 24 vCPU-minutes."]}}